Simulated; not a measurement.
{"formula": "C16H9NO6", "space_group": "Pc", "property": "spin–orbit splittings at the band edges", "method": {"name": "r²SCAN with spin–orbit coupling", "program": "dft", "known_error": "In our tests on 11 semiconductors with no atom heavier than tellurium, r²SCAN's split-off energies were typically 5% under the measured ones (in Carrier and Wei, arXiv:cond-mat/0403409), while its gaps are usually too narrow, and its spin splittings have had only one test against measurement (Sakano et al., arXiv:1205.3005)."}, "notes": ["The bands, and so the gap, were made self-consistent with spin–orbit coupling, with no atom moved.", "Coordinates of k are in the reciprocal axes of the conventional cell."], "caution": "The crystal's structure or ground state is in some doubt; see the notes after the results.", "values": {"r²SCAN_gap_without_the_coupling_eV": 1.81, "r²SCAN_gap_with_the_coupling_eV": 1.81, "valence_top_at": "zone-boundary point k = (0, 0.5, 0)", "conduction_bottom_at": "zone-boundary point k = (0.5, 0, 0)", "valence_spin_splitting_meV": 0, "valence_spin_splitting_coefficient_α_eV_Å": "under 0.05", "conduction_spin_splitting_meV": 0, "conduction_spin_splitting_coefficient_α_eV_Å": "under 0.05"}, "structure": {"cell": {"a": 5.588, "b": 7.27, "c": 15.411, "beta": 92.25}, "sites": [["C", "2a", 0, 0.0023, 0], ["C", "2a", 0.013, 0.501, 0.1702], ["C", "2a", 0.0551, 0.0055, 0.5897], ["C", "2a", 0.0904, 0.1157, 0.3529], ["C", "2a", 0.1466, 0.1011, 0.4456], ["C", "2a", 0.2559, 0.0985, 0.622], ["C", "2a", 0.3464, 0.198, 0.479], ["C", "2a", 0.4048, 0.1937, 0.5668], ["C", "2a", 0.5735, 0.3193, 0.152], ["C", "2a", 0.6416, 0.3957, 0.2314], ["C", "2a", 0.6623, 0.2358, 1.0005], ["C", "2a", 0.7338, 0.0689, 0.8701], ["C", "2a", 0.7296, 0.3253, 0.0835], ["C", "2a", 0.7988, 0.1028, 0.9601], ["C", "2a", 0.8616, 0.4831, 0.2389], ["C", "2a", 0.9477, 0.4192, 0.0919], ["H", "2a", 0.0653, 0.4251, 0.0377], ["H", "2a", 0.1822, 0.4291, 0.6799], ["H", "2a", 0.296, 0.0977, 0.6915], ["H", "2a", 0.4528, 0.2764, 0.4347], ["H", "2a", 0.4039, 0.2481, 0.1445], ["H", "2a", 0.4393, 0.2451, 0.906], ["H", "2a", 0.5618, 0.2659, 0.5928], ["H", "2a", 0.5278, 0.3846, 0.2862], ["H", "2a", 0.9419, 0.0609, 0.1356], ["O", "2a", 0.1075, 0.3367, 0.8268], ["O", "2a", 0.2066, 0.1949, 0.3002], ["O", "2a", 0.4615, 0.3007, 0.9659], ["O", "2a", 0.5581, 0.1344, 0.8306], ["O", "2a", 0.8553, 0.4828, 0.3881], ["O", "2a", 0.8782, 0.0375, 0.3216], ["N", "2a", 0.9464, 0.4517, 0.8237]], "relaxed_in": "r²SCAN+rVV10", "starting_structure": "a measured one from the Crystallography Open Database"}, "ground_state": {"method": "r²SCAN+rVV10", "program": "dft", "energy_above_hull_meV_per_atom": 335, "magnetic_order": "none"}, "notes_on_the_results": {"notes": ["Without the coupling, neither edge is a threefold level that lies clear of the other bands, so no split-off energy is given.", "Spins at the valence edge: the band's two branches lie within 1 meV of each other. Near the zone-boundary point k = (0, 0.5, 0) they have no splitting that is linear in k, or one with a coefficient under 0.05 eV Å.", "Spins at the conduction edge: the band's two branches lie within 1 meV of each other. Near the zone-boundary point k = (0.5, 0, 0) they have no splitting that is linear in k, or one with a coefficient under 0.05 eV Å.", "The remaining notes are on the crystal's structure and ground state.", "Its volume ends 6% smaller than in the measured structure from which it began. The calculation leaves out thermal and zero-point expansion.", "In our tests on crystals of molecules, so narrow a gap in r²SCAN+rVV10 was typically 25 to 40% narrower than HSE06's, which may itself be too narrow."]}, "run_times": {"this_property": ["r²SCAN single point, 2 runs (64 atoms): 8 s (18 k-points) and 41 s (64 k-points) on 16 vCPUs.", "r²SCAN single point with band energies, 2 runs (64 atoms, 18 k-points): 17 s (bands at 20 k-points) and 32 s (bands at 42 k-points) on 16 vCPUs.", "r²SCAN+SOC single point with band energies (64 atoms, 18 k-points, with a search for the band edges over many further k-points): 2.4 min on 16 vCPUs (AMD EPYC).", "Together these used 64 vCPU-minutes."]}}